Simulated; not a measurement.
{"formula": "Sr4Nb3O10(PO4)", "space_group": "P1", "property": "band gap", "method": {"name": "HSE06, without phonons or spin–orbit coupling, but for the values that name the coupling", "program": "dft", "known_error": "In our tests on 25 oxides of early transition metals to which it gave 2 to 4 eV, HSE06 missed the measured gap, mostly an edge of absorption, by 0.4 eV on average, and was usually too wide."}, "notes": ["Coordinates of k are in the reciprocal axes of the conventional cell."], "caution": "The crystal's structure or ground state is in some doubt; see the notes after the results.", "values": {"band_gap_eV": 3.56, "gap_type": "indirect", "valence_top_at": "zone-boundary point k = (0.5, 0, −0.5)", "conduction_bottom_at": "Γ", "least_direct_gap_eV": 4.23, "least_direct_gap_at": "Γ", "band_gap_with_spin_orbit_eV": 3.55}, "structure": {"cell": {"a": 4.077, "b": 5.676, "c": 13.173, "alpha": 95.18, "beta": 97.87, "gamma": 90.85}, "sites": [["Sr", "1a", 0, 0, 0], ["Sr", "1a", 0.1244, 0.5549, 0.2396], ["Sr", "1a", 0.2796, 0.0986, 0.5546], ["Sr", "1a", 0.8257, 0.6454, 0.7341], ["Nb", "1a", 0.5156, 0.4924, 0.0153], ["Nb", "1a", 0.6072, 0.0443, 0.2371], ["Nb", "1a", 0.7545, 0.5876, 0.4595], ["P", "1a", 0.2826, 0.1394, 0.7929], ["O", "1a", 0.0473, 0.4723, 0.027], ["O", "1a", 0.1327, 1.0246, 0.2225], ["O", "1a", 0.2208, 0.5829, 0.4386], ["O", "1a", 0.3169, 0.3544, 0.7314], ["O", "1a", 0.3653, 0.9165, 0.7265], ["O", "1a", 0.5304, 0.6982, 0.9186], ["O", "1a", 0.4671, 0.1961, 0.9069], ["O", "1a", 0.5918, 0.7194, 0.1339], ["O", "1a", 0.593, 0.2043, 0.1085], ["O", "1a", 0.6811, 0.8183, 0.3365], ["O", "1a", 0.6673, 0.3319, 0.32], ["O", "1a", 0.7776, 0.8385, 0.5576], ["O", "1a", 0.769, 0.3538, 0.5476], ["O", "1a", 0.9335, 0.0895, 0.814]], "relaxed_in": "r²SCAN", "starting_structure": "a calculated one from the Materials Project"}, "ground_state": {"method": "r²SCAN", "program": "dft", "energy_above_hull_meV_per_atom": 63, "band_gap_eV": 2.51, "magnetic_order": "none"}, "notes_on_the_results": {"notes": ["The gap with spin–orbit coupling is HSE06's, less the 0.01 eV that the coupling takes from the gap in r²SCAN on this structure.", "The remaining notes are on the crystal's structure and ground state.", "The crystal's relaxation moved far from the starting structure."]}, "run_times": {"this_property": ["HSE06 single point with band energies (22 atoms, 36 k-points, bands at 5 k-points): 48 s on 16 vCPUs (AMD EPYC).", "r²SCAN+SOC single point with band energies (22 atoms, 36 k-points, with a search for the band edges over many further k-points): 96 s on 16 vCPUs (AMD EPYC).", "Together these used 38 vCPU-minutes.", "Of these, the runs added for a study of the band edges with spin–orbit coupling (methods run: r²SCAN+SOC) used 26 vCPU-minutes.", "A calculation may also rest on runs that weren't added for it."]}}